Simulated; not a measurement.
{"material": "amorphous SiO₂/largely crystalline HfO₂ with an oxide layer of 75% Ce and 25% Al", "family": "dipole layers between amorphous silica and largely crystalline hafnia", "design": {"dopant": "Al", "codopant": "Ce", "share": 75}, "added_cations_1e14_per_cm2": {"Al": 1.81, "Ce": 5.44}, "method": "Learned potentials made this structure. NEP89 quenched the two films, and PET-MAD relaxed them, and then, with every mass set to 25 u, melted the middle of the stack at 5000 K, held it at 3200 K for 4.5 ps, cooled it to 1400 K in 9 ps and then to 100 K, and relaxed it. r²SCAN at 500 eV (PAW, Γ point, dipole correction) then relaxed it for up to 12 steps, towards 0.12 eV/Å. Atoms tagged 0 stayed where the potentials put them, and those tagged 2 moved as one body. The undoped stacks' and crystalline oxides' values were calculated beforehand in the DFT code, with the same PAW files. A threshold shift is the vacuum step of a blank, which is the same stack with a layer of HfO₂, less this stack's.", "check_against_measurements": "This method missed its check: for six elements, differences between mean shifts were 0.32 V off, where 0.25 was allowed and predicting no change gives 0.44. That supports a large change's direction, and not its size. The other quantities are unchecked. Measured with Al alone, in other stacks: +40 mV for each 10¹⁴/cm² (Suarez-Segovia et al., IEEE Electron Device Letters), and +0.12 V for 0.56 nm of its oxide (Zheng et al., IEEE Transactions on Electron Devices, 2022). No measured shift was compared for Ce.", "limits": "There is no silicon channel, gate metal or fixed charge, and the layer was put at the interface by hand. The potentials have no explicit long-range electrostatics. PET-MAD's energies favour large dipoles more than r²SCAN's do, so it probably exaggerates differences between layers. The slab's free faces can set its gap. The melt's height is fixed by an assumed volume for each oxide, which the added thickness mostly repeats.", "note": "This is one small glass. Its step scatters from glass to glass by 0.6 to 1.2 V, depending on the layer, so only the mean of many is a prediction. A state's shares are as the DFT code divides it among the atoms, and another division would give other shares.", "zero_of_the_shifts": "The blank only adds HfO₂ to HfO₂, which should shift nothing, yet its vacuum step lies 0.26 ± 0.05 V from that of the stack with no layer, for an unknown cause. So the zero of these shifts is unsure by about that much, and those from the blank were mostly more negative than the measured ones.", "threshold_shift_of_all_cells_V": {"mean": -0.369, "standard_error": 0.062, "cells": 121, "mean_from_the_stack_with_no_layer": -0.102}, "r2SCAN": {"vacuum_step_hafnia_less_silica_eV": -2.145, "slab_gap_eV": 1.149, "highest_filled_state_shares": {"O": 0.81, "Si": 0.01, "Hf": 0.0, "Ce": 0.17, "Al": 0.0}, "lowest_empty_state_shares": {"O": 0.04, "Si": 0.0, "Hf": 0.0, "Ce": 0.95, "Al": 0.0}, "threshold_shift_V": 0.915, "largest_force_left_eV_per_angstrom": 0.078, "dopants": {"Al": {"effective_coordination_number": 3.95, "oxygen_bond_angstrom": 1.784, "share_of_its_oxygens_on_Si": 0.12, "share_of_its_oxygens_on_Hf": 0.62}, "Ce": {"effective_coordination_number": 4.48, "oxygen_bond_angstrom": 2.18, "share_of_its_oxygens_on_Si": 0.36, "share_of_its_oxygens_on_Hf": 0.52}}, "Si_O_Si_bridges": 43, "oxygens_on_one_Si": 10, "O_O_bonds": 0}, "structure_from_the_learned_potentials": {"cell_angstrom": [10.5, 10.5, 29.0], "elements": "O Si O O Si Si O O O O O Si O Si O Si O O Si O O O O Si Si O Si O Si O Si O O O Si Si O O Si O O O Si O Si O Si Si Si O O O Si Si O O O Si O O O O O O O Si O O O O O O O O O Hf Hf O O O O O O O O Hf O O O O O O O Hf O O O O O O Hf Hf O O O O Hf O Hf Hf O O O Hf Hf O O O O Hf O O O Hf O Hf O O O Hf Hf Hf O Hf O Hf O Hf Hf Hf Hf O O Hf O O Ce Ce O Al O O Al Ce Ce O O Ce O O O O O O O O Ce", "tags": "10000011001001100010110110111100101010111001000100110000111000100000101021221112222212211222121221111221111112211112122111212222222222111122111111111111111111111111111", "positions_angstrom": [[8.352, 9.417, 9.48], [5.124, 1.172, 6.077], [5.323, 3.706, 8.415], [8.865, 1.651, 5.78], [7.66, 2.62, 6.299], [10.136, 1.412, 6.75], [0.074, 10.427, 14.46], [4.006, 0.486, 10.13], [8.237, 4.099, 6.047], [4.528, 6.225, 8.421], [1.44, 7.858, 11.987], [8.641, 9.618, 7.907], [7.549, 8.554, 5.056], [7.525, 1.473, 14.473], [2.548, 3.021, 11.952], [0.167, 6.698, 8.441], [8.772, 8.165, 7.205], [3.753, 8.69, 8.882], [2.998, 10.068, 9.264], [9.89, 0.076, 7.628], [9.605, 1.719, 10.485], [4.99, 1.28, 12.481], [0.75, 8.021, 7.645], [8.453, 7.294, 12.889], [1.405, 9.485, 11.733], [2.434, 0.303, 7.941], [7.172, 8.798, 10.409], [7.775, 7.866, 11.559], [2.129, 3.994, 10.746], [3.381, 4.438, 9.85], [5.025, 7.752, 8.466], [9.002, 6.321, 5.237], [6.201, 1.868, 10.164], [10.246, 2.674, 7.779], [9.552, 10.0, 13.287], [6.013, 2.256, 8.612], [10.304, 9.849, 11.897], [3.163, 4.462, 7.018], [10.13, 2.883, 9.436], [1.362, 5.286, 11.368], [6.282, 9.944, 11.099], [3.552, 1.296, 5.697], [1.809, 5.321, 6.716], [2.318, 10.36, 12.714], [9.44, 5.14, 6.265], [1.423, 5.681, 8.269], [2.34, 0.419, 6.331], [0.517, 6.642, 11.439], [8.935, 7.883, 5.596], [7.305, 10.165, 7.182], [1.72, 9.73, 10.169], [10.265, 3.177, 13.807], [4.047, 4.688, 8.41], [1.264, 8.144, 6.096], [5.156, 1.198, 7.715], [0.493, 4.634, 5.995], [6.22, 7.86, 9.52], [5.333, 0.754, 11.022], [8.38, 0.644, 13.26], [9.471, 5.82, 7.743], [0.996, 1.225, 5.925], [10.416, 8.448, 5.192], [7.477, 6.463, 13.848], [2.024, 6.709, 5.849], [6.22, 2.295, 5.587], [6.49, 9.203, 6.134], [7.465, 2.416, 7.903], [5.609, 8.139, 6.99], [10.398, 7.039, 9.979], [2.268, 9.375, 5.809], [1.188, 3.152, 9.754], [5.518, 10.246, 5.4], [4.476, 4.964, 23.895], [2.862, 0.059, 17.921], [6.96, 10.212, 22.127], [8.435, 3.213, 23.514], [9.551, 6.746, 19.778], [0.666, 1.679, 16.459], [0.283, 6.45, 18.183], [1.71, 3.209, 22.128], [4.478, 8.461, 23.891], [6.957, 3.214, 22.131], [9.682, 3.221, 21.927], [4.478, 1.462, 23.892], [5.574, 8.496, 20.225], [5.845, 4.964, 22.421], [4.435, 10.215, 21.934], [3.043, 8.296, 19.408], [0.623, 7.94, 16.058], [1.71, 6.709, 22.13], [2.035, 1.457, 23.942], [9.73, 1.465, 23.88], [8.298, 1.431, 20.08], [0.596, 4.96, 22.413], [9.248, 5.407, 15.834], [7.29, 8.464, 23.942], [2.035, 4.957, 23.943], [2.94, 1.598, 20.025], [6.882, 8.396, 16.355], [5.612, 1.509, 20.205], [1.603, 4.894, 18.57], [0.6, 8.459, 22.411], [4.431, 6.715, 21.936], [5.586, 4.873, 20.225], [8.296, 8.429, 19.917], [8.603, 1.799, 15.712], [6.928, 1.48, 18.628], [6.316, 5.054, 16.459], [6.869, 8.391, 18.526], [0.6, 1.459, 22.41], [7.29, 1.462, 23.941], [8.246, 10.303, 18.123], [5.75, 10.241, 17.947], [9.57, 10.136, 19.835], [4.173, 3.208, 19.806], [2.035, 8.461, 23.942], [0.217, 3.302, 18.355], [6.959, 6.712, 22.132], [1.712, 10.21, 22.125], [10.185, 3.313, 15.718], [8.318, 5.037, 19.957], [5.487, 3.148, 18.213], [9.728, 4.965, 23.887], [9.386, 3.242, 19.843], [9.73, 8.461, 23.882], [8.436, 6.711, 23.515], [4.43, 3.218, 21.936], [9.683, 6.714, 21.926], [7.288, 4.962, 23.945], [3.181, 3.208, 23.52], [8.436, 10.211, 23.512], [5.847, 1.462, 22.42], [9.686, 10.213, 21.926], [3.182, 10.209, 23.518], [0.242, 8.443, 20.325], [6.803, 4.913, 18.545], [2.817, 3.23, 18.104], [4.159, 6.654, 19.747], [3.182, 6.709, 23.52], [5.848, 8.463, 22.42], [1.513, 1.542, 18.421], [0.348, 4.991, 20.292], [3.038, 4.934, 20.066], [7.487, 6.448, 15.834], [9.747, 6.4, 12.455], [7.277, 2.827, 13.64], [3.162, 1.779, 13.497], [4.076, 3.844, 16.119], [3.73, 1.849, 15.558], [5.68, 9.752, 16.143], [8.002, 3.183, 18.248], [3.732, 4.05, 14.269], [0.19, 6.263, 16.399], [2.507, 8.398, 17.155], [4.038, 10.221, 19.71], [8.093, 6.694, 17.973], [0.32, 1.43, 20.189], [9.812, 10.29, 16.356], [1.181, 4.756, 16.314], [9.242, 4.068, 10.169], [5.654, 6.73, 18.44], [0.364, 10.199, 18.229], [3.065, 6.23, 17.843], [8.903, 8.592, 13.805], [4.131, 8.936, 16.014], [6.427, 0.511, 15.171], [8.872, 2.989, 12.058]]}, "structure_after_r2SCAN": {"cell_angstrom": [10.5, 10.5, 29.0], "elements": "O Si O O Si Si O O O O O Si O Si O Si O O Si O O O O Si Si O Si O Si O Si O O O Si Si O O Si O O O Si O Si O Si Si Si O O O Si Si O O O Si O O O O O O O Si O O O O O O O O O Hf Hf O O O O O O O O Hf O O O O O O O Hf O O O O O O Hf Hf O O O O Hf O Hf Hf O O O Hf Hf O O O O Hf O O O Hf O Hf O O O Hf Hf Hf O Hf O Hf O Hf Hf Hf Hf O O Hf O O Ce Ce O Al O O Al Ce Ce O O Ce O O O O O O O O Ce", "tags": "10000011001001100010110110111100101010111001000100110000111000100000101021221112222212211222121221111221111112211112122111212222222222111122111111111111111111111111111", "positions_angstrom": [[8.366, 9.412, 9.482], [5.124, 1.172, 6.077], [5.323, 3.706, 8.415], [8.865, 1.651, 5.78], [7.66, 2.62, 6.299], [10.136, 1.412, 6.75], [0.103, 10.386, 14.33], [4.008, 0.478, 10.132], [8.237, 4.099, 6.047], [4.528, 6.225, 8.421], [1.486, 7.782, 11.956], [8.641, 9.618, 7.907], [7.549, 8.554, 5.056], [7.54, 1.353, 14.418], [2.552, 2.919, 11.896], [0.167, 6.698, 8.441], [8.772, 8.165, 7.205], [3.753, 8.69, 8.882], [3.004, 10.065, 9.252], [9.89, 0.076, 7.628], [9.582, 1.694, 10.442], [5.029, 1.211, 12.48], [0.75, 8.021, 7.645], [8.469, 7.256, 12.846], [1.424, 9.398, 11.69], [2.434, 0.303, 7.941], [7.187, 8.773, 10.385], [7.799, 7.824, 11.519], [2.136, 3.939, 10.737], [3.376, 4.428, 9.848], [5.025, 7.752, 8.466], [9.002, 6.321, 5.237], [6.206, 1.85, 10.161], [10.246, 2.674, 7.779], [9.558, 9.946, 13.182], [6.013, 2.256, 8.612], [10.314, 9.756, 11.809], [3.163, 4.462, 7.018], [10.134, 2.867, 9.42], [1.36, 5.208, 11.397], [6.299, 9.914, 11.082], [3.552, 1.296, 5.697], [1.809, 5.321, 6.716], [2.333, 10.238, 12.696], [9.44, 5.14, 6.265], [1.423, 5.681, 8.269], [2.34, 0.419, 6.331], [0.539, 6.579, 11.426], [8.935, 7.883, 5.596], [7.305, 10.165, 7.182], [1.729, 9.698, 10.143], [10.223, 3.066, 13.744], [4.047, 4.688, 8.41], [1.264, 8.144, 6.096], [5.156, 1.198, 7.715], [0.493, 4.634, 5.995], [6.228, 7.841, 9.51], [5.349, 0.718, 11.005], [8.383, 0.58, 13.171], [9.471, 5.82, 7.743], [0.996, 1.225, 5.925], [10.416, 8.448, 5.192], [7.485, 6.398, 13.773], [2.024, 6.709, 5.849], [6.22, 2.295, 5.587], [6.49, 9.203, 6.134], [7.465, 2.416, 7.903], [5.609, 8.139, 6.99], [10.403, 7.001, 9.987], [2.268, 9.375, 5.809], [1.184, 3.123, 9.739], [5.518, 10.246, 5.4], [4.531, 4.771, 23.742], [2.9, -0.145, 17.772], [7.016, 10.02, 21.974], [8.491, 3.021, 23.361], [9.603, 6.565, 19.631], [0.715, 1.499, 16.321], [0.342, 6.293, 18.036], [1.766, 3.017, 21.975], [4.533, 8.269, 23.738], [7.013, 3.022, 21.978], [9.738, 3.029, 21.774], [4.534, 1.27, 23.738], [5.63, 8.298, 20.082], [5.901, 4.771, 22.268], [4.491, 10.022, 21.781], [3.108, 8.117, 19.272], [0.632, 7.783, 15.917], [1.766, 6.517, 21.977], [2.091, 1.265, 23.788], [9.786, 1.272, 23.727], [8.353, 1.245, 19.938], [0.652, 4.768, 22.26], [9.282, 5.235, 15.729], [7.345, 8.272, 23.789], [2.09, 4.765, 23.79], [2.998, 1.406, 19.871], [6.93, 8.224, 16.248], [5.666, 1.32, 20.055], [1.652, 4.72, 18.422], [0.655, 8.266, 22.258], [4.487, 6.523, 21.783], [5.638, 4.688, 20.087], [8.354, 8.252, 19.778], [8.629, 1.656, 15.651], [6.997, 1.302, 18.49], [6.377, 4.866, 16.329], [6.917, 8.2, 18.406], [0.656, 1.267, 22.257], [7.346, 1.27, 23.788], [8.31, 10.125, 17.978], [5.798, 10.049, 17.836], [9.635, 9.944, 19.682], [4.219, 3.03, 19.662], [2.091, 8.268, 23.789], [0.26, 3.126, 18.192], [7.015, 6.52, 21.979], [1.768, 10.018, 21.972], [10.202, 3.167, 15.648], [8.372, 4.855, 19.824], [5.552, 2.978, 18.088], [9.784, 4.773, 23.734], [9.448, 3.063, 19.695], [9.786, 8.269, 23.729], [8.492, 6.519, 23.362], [4.486, 3.026, 21.783], [9.738, 6.521, 21.773], [7.344, 4.77, 23.792], [3.236, 3.016, 23.367], [8.492, 10.019, 23.359], [5.903, 1.27, 22.267], [9.742, 10.021, 21.773], [3.238, 10.016, 23.365], [0.305, 8.258, 20.162], [6.862, 4.719, 18.426], [2.86, 3.058, 17.974], [4.213, 6.472, 19.603], [3.238, 6.516, 23.367], [5.904, 8.271, 22.266], [1.584, 1.364, 18.266], [0.401, 4.802, 20.136], [3.088, 4.759, 19.92], [7.529, 6.28, 15.746], [9.779, 6.376, 12.458], [7.246, 2.732, 13.65], [3.168, 1.658, 13.442], [4.163, 3.73, 16.005], [3.885, 1.75, 15.507], [5.726, 9.568, 16.041], [8.067, 3.004, 18.116], [3.667, 3.911, 14.188], [0.23, 6.097, 16.257], [2.524, 8.21, 17.027], [4.112, 10.042, 19.563], [8.153, 6.518, 17.855], [0.381, 1.244, 20.022], [9.845, 10.138, 16.218], [1.221, 4.603, 16.197], [9.243, 4.043, 10.164], [5.703, 6.536, 18.289], [0.413, 10.01, 18.056], [3.116, 6.069, 17.7], [8.905, 8.562, 13.761], [4.19, 8.728, 15.928], [6.495, 0.334, 15.109], [8.799, 2.939, 11.998]]}, "run_times": ["melt and quench of 2 cells with the learned potential PET-MAD, 64 runs (167 atoms): 2,063 to 5,557 s each on 4 vCPUs (AMD EPYC, Intel Xeon).", "r²SCAN relaxation, 128 runs (167 atoms): 404 to 10,695 s each on 16 vCPUs (AMD EPYC, Intel Xeon).", "HSE06 single point, 3 runs (167 atoms): 471 to 1,102 s each on 16 vCPUs (AMD EPYC, Intel Xeon)."]}